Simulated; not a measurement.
{"formula": "K2NaInCl4", "space_group": "P2/m", "property": "spin–orbit splittings at the band edges", "method": {"name": "r²SCAN with spin–orbit coupling", "program": "dft", "known_error": "In our tests on 11 semiconductors with no atom heavier than tellurium, r²SCAN's split-off energies were typically 5% under the measured ones (in Carrier and Wei, arXiv:cond-mat/0403409), while its gaps are usually too narrow, and its spin splittings have had only one test against measurement (Sakano et al., arXiv:1205.3005)."}, "notes": ["The bands, and so the gap, were made self-consistent with spin–orbit coupling, with no atom moved.", "The crystal has an inversion, which with time reversal keeps every level twofold, so no band's spins are split.", "Coordinates of k are in the reciprocal axes of the conventional cell.", "The remaining notes are on the crystal's structure and ground state.", "The gap of a halide in r²SCAN+rVV10 is typically 25 to 35% too narrow, by our tests."], "structure": {"cell": {"a": 7.388, "b": 4.309, "c": 7.63, "beta": 109.12}, "sites": [["K", "1a", 0, 0, 0], ["K", "1f", 0, 0.5, 0.5], ["Na", "1e", 0.5, 0.5, 0], ["In", "1g", 0.5, 0, 0.5], ["Cl", "2m", 0.2661, 0, 0.771], ["Cl", "2n", 0.257, 0.5, 0.231]], "relaxed_in": "r²SCAN+rVV10", "starting_structure": "a calculated one from the Alexandria database"}, "values": {"r²SCAN_gap_without_the_coupling_eV": 3.37, "r²SCAN_gap_with_the_coupling_eV": 3.35, "valence_top_at": "zone-boundary point k = (0.5, 0.5, 0)", "conduction_bottom_at": "zone-boundary point k = (0.5, 0, 0)", "valence_spin_splitting_meV": 0, "valence_spin_splitting_coefficient_α_eV_Å": 0, "conduction_spin_splitting_meV": 0, "conduction_spin_splitting_coefficient_α_eV_Å": 0}, "ground_state": {"method": "r²SCAN+rVV10", "program": "dft", "energy_above_hull_meV_per_atom": 68, "magnetic_order": "none"}, "notes_on_the_results": {"notes": ["Without the coupling, neither edge is a threefold level that lies clear of the other bands, so no split-off energy is given."]}, "run_times": {"this_property": ["r²SCAN single point, 2 runs (8 atoms): 10 s (48 k-points) and 15 s (168 k-points) on 4 vCPUs (Intel Xeon).", "r²SCAN single point with band energies, 2 runs (8 atoms, 48 k-points): 15 s (bands at 64 k-points) and 16 s (bands at 110 k-points) on 4 vCPUs (Intel Xeon).", "r²SCAN+SOC single point with band energies (8 atoms, 48 k-points, with a search for the band edges over many further k-points): 10 s on 16 vCPUs (Intel Xeon).", "Together these used 6.4 vCPU-minutes."]}}